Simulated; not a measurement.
{"formula": "ScS", "space_group": "Fm-3m", "property": "relaxed structure and formation energy", "method": {"name": "r²SCAN", "program": "dft", "known_error": "On compounds other than oxides and halides in our tests, it missed measured formation enthalpies by 0.06 eV per atom and volumes by 1.6% on average. Its competing phases and elements may have used any of our builds. Put on one zero, their energies agreed within 0.13 meV per atom in nine of ten, but about one magnetic run in fifty ended in another state."}, "notes": ["A learned potential took the relaxation's first steps, and DFT finished it. No distortion of lower symmetry was looked for, except any that an order of spins or orbitals brings, so the crystal may be unstable against one.", "The hull is built from a list of measured and predicted phases of these elements, in the same method. Most of those were relaxed by a learned potential and then loosely by DFT, which in a few left the potential's cell as it was.", "In our tests the cohesive energies of 22 transition metals missed by 0.4 eV per atom on average, and a compound carries its elements' errors in proportion.", "The states at the Fermi level are averaged over about 0.1 eV.", "The formation energy is relative to hcp Sc (ferromagnetic in r²SCAN, unlike the real metal; the moments lower that metal by about 40 meV per Sc atom) and orthorhombic S₈.", "A real form can lie above another if it is made at high pressure or temperature. DFT can also misrank two forms, as r²SCAN puts rutile above anatase, and hcp Co above bcc."], "caution": "Some of these results are doubtful; see the notes after them.", "values": {"formation_energy_eV_per_atom": -2.108, "energy_above_hull_meV_per_atom": 16, "cohesive_energy_eV_per_atom": 5.6, "band_gap_eV": 0.0, "states_at_fermi_level_per_eV_per_atom": 0.51, "unenhanced_sommerfeld_coefficient_mJ_per_K2_per_mol_of_atoms": 1.21, "density_g_per_cm3": 3.62, "volume_Å3_per_atom": 17.66, "magnetic_order": "none", "dimensions_of_bonding": 3, "is_polar": false, "nearest_neighbours_Å": {"Sc–S": 2.6}, "neighbours": {"Sc": "6 S at 2.60 Å and 12 Sc at 3.68 Å [ScS₆ octahedron]", "S": "6 Sc at 2.60 Å"}, "lowest_mixture_of_other_formulas": [{"formula": "Sc5S6", "space_group": "C2/m", "share_of_atoms": 0.5, "formation_energy_eV_per_atom": -2.213, "structure_is_from": "Alexandria"}, {"formula": "Sc6S5", "space_group": "C2/m", "share_of_atoms": 0.5, "formation_energy_eV_per_atom": -1.926, "structure_is_from": "Alexandria"}], "energy_above_that_mixture_meV_per_atom": -38}, "measured": ["The measured enthalpy of formation is −2.14 ± 0.061 eV per atom, at 298 K, by mass-loss Knudsen effusion, taken here to be of the form with space group Fm-3m (Nakahara, Report IS-T-1133, 1984).", "The measured electron–phonon coupling is 0.61, by McMillan's formula from the critical temperature, from the heat capacity, on a polycrystal (Arushi et al., arXiv:2203.16458, 2022).", "The measured superconducting critical temperature is 4.8 K, by specific heat, on a polycrystal (Arushi et al., arXiv:2203.16458, 2022).", "The measured Sommerfeld coefficient is 5.17 mJ/K² per mole of formula units, below 9 K, from the specific heat, on a polycrystal (Arushi et al., arXiv:2203.16458, 2022).", "A measured enthalpy of formation is usually for about 298 K, and from the elements in their standard states. It includes zero-point motion and the heat that the compound and its elements take up from 0 K, which a calculated formation energy leaves out.", "Measured: Sommerfeld coefficient 2.58 mJ/(K² mol of atoms) (below 9 K, from the specific heat, on a polycrystal).", "Measured: band gap 0 eV (metallic, no gap).", "Measured: density 3.66 g/cm³ (x-ray).", "Measured: density 3.66 g/cm³ (NaCl type, 298 K).", "Measured: formation enthalpy -413 kJ/mol (NaCl type, 298 K).", "Measured: formation enthalpy -413 kJ/mol (powder, 298 K, mass-loss Knudsen effusion).", "Measured: volume 17.23 Å³/atom (diffraction)."], "structure": {"cell": {"a": 5.209}, "sites": [["Sc", "4a", 0, 0, 0], ["S", "4b", 0.5, 0.5, 0.5]], "relaxed_in": "r²SCAN", "before_relaxation": {"source": "a calculated one from the Materials Project", "space_group": "Fm-3m", "cell": {"a": 5.218}, "sites": [["Sc", "4a", 0, 0, 0], ["S", "4b", 0.5, 0.5, 0.5]]}}, "notes_on_the_results": {"notes": ["Through its 6 S, Sc shares edges with 12 Sc, and corners with 6 Sc (Sc–S–Sc 180°).", "The crystal lies 16 meV per atom above another structure of this formula, one built by analogy with a form of ScTe, in space group P6_3/mmc. That structure has a formation energy of −2.123 eV per atom and 17.8 Å³ per atom, and is listed with 8 atoms in its primitive cell. On its own mesh of k-points, that structure's gap is zero in r²SCAN.", "The relaxed crystal is itself among the listed phases, one from the Materials Project, and the Materials Project or the COD lists a sample in its space group.", "No lower state came from starting with parallel spins."]}, "run_times": {"relaxation_and_ground_state": ["r²SCAN single point, 4 runs (2 atoms): from 3 s (12×12×12 k-mesh, spin-polarised, light settings) to 4 s (6×6×6 k-mesh, spin-polarised) on 4 vCPUs (AMD EPYC), summing to 13 s.", "r²SCAN relaxation, 2 runs (2 atoms, 4 steps): 4 s (14×14×14 k-mesh) and 5 s (18×18×18 k-mesh) on 4 vCPUs (AMD EPYC).", "r²SCAN single point with band energies (2 atoms, 11×11×11 k-mesh, bands at 199 k-points): 4 s on 4 vCPUs (AMD EPYC).", "Together these used 1.7 vCPU-minutes."]}}